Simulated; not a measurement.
{"formula": "MnCrF5", "space_group": "C2/c", "property": "effective masses", "method": {"name": "r²SCAN+U without spin–orbit coupling or phonons, as the bare bands' conductivity masses, averaged over each edge's carriers at 300 K", "program": "The DFT code and BoltzTraP2 26.3.1", "known_error": "We have no test on magnets, whose masses depend strongly on the functional and the U."}, "notes": ["A carrier's mass is the harmonic mean over directions.", "The distance to the next band is the least at one k-point, among the states within 0.1 eV of the edge.", "A density-of-states mass is that of one band with both spins which would hold as many carriers.", "The moments are held in their order, which a real crystal may have lost at 300 K. Another order, even of nearly the same energy, can halve or double a heavy mass.", "Values are capped at 50 mₑ. A heavier mass is only rough, and the interpolation's noise can make it far too light.", "These masses can depend strongly on the U, and with the same U two codes differed by a quarter in one of our tests. Real carriers in such a crystal may hop as small polarons, which are left out.", "Coordinates of k are in the reciprocal axes of the conventional cell.", "The remaining notes are on the crystal's structure and ground state.", "In our tests on five chlorides and bromides, the gap in r²SCAN with a U was up to 1.5 eV too narrow. We have tested no fluoride, whose gap may be several eV too narrow.", "r²SCAN+U can choose the wrong magnetic order, or give one to a crystal that really has none."], "caution": "Some of these results are doubtful; see the notes after them.", "structure": {"cell": {"a": 8.626, "b": 6.29, "c": 7.381, "beta": 115.37}, "sites": [["Mn", "4e", 0, 0.4634, 0.25], ["Cr", "4a", 0, 0, 0], ["F", "4e", 0, 0.0904, 0.25], ["F", "8f", 0.0196, 0.2989, 0.9674], ["F", "8f", 0.2406, 0.0343, 0.628]], "relaxed_in": "r²SCAN+U (U = 1.7 eV on Mn and 1 eV on Cr)", "starting_structure": "a measured one from the Crystallography Open Database"}, "values": {"electron_mass_mₑ": 2.3, "electron_masses_by_direction_mₑ": {"along c": 0.77, "normal to the bc plane": "over 50", "along b": "over 50"}, "electron_density_of_states_mass_mₑ": 7.4, "effective_density_of_conduction_states_at_300_K_per_cm3": 5.1e+20, "conduction_bottom_at": "zone-boundary point k = (0.5, 0.5, 0)", "distance_to_the_next_conduction_band_of_its_spin_eV": 0.47, "distance_to_the_conduction_bottom_of_the_other_spin_eV": 1.26, "hole_mass_mₑ": 1.9, "hole_masses_by_direction_mₑ": {"normal to the bc plane": 0.82, "along b": 5.6, "along c": 6.9}, "hole_density_of_states_mass_mₑ": 3.1, "effective_density_of_valence_states_at_300_K_per_cm3": 1.4e+20, "valence_top_at": "near k = (0, 0.49, 0)", "distance_to_the_next_valence_band_of_its_spin_eV": 0.33, "distance_to_the_valence_top_of_the_other_spin_eV": 2.67}, "ground_state": {"method": "r²SCAN+U", "program": "dft", "energy_above_hull_meV_per_atom": 15, "magnetic_order": "ferromagnetic", "kind_of_order_is_decided_in_this_method": false}, "notes_on_the_results": {"notes": ["Electrons, whose edge lies at the zone-boundary point k = (0.5, 0.5, 0): 0.77 mₑ along c, 94 normal to the bc plane and 230 along b, with a harmonic mean of 2.30. Their density-of-states mass, that of one band with both spins which would hold as many carriers as all their valleys do, is 7.42 mₑ. At the edge's own wavevector, the next band of its spin lies 1.07 eV higher. Among the states within 0.1 eV of the edge, that vertical distance falls to about 0.47 eV. The other spin's edge lies about 1.26 eV higher.", "HSE06 puts the conduction bottom at zone-boundary point k = (1, 0, 0), so the electrons' masses may differ from these.", "The remaining notes are on the crystal's structure and ground state.", "The magnetic order is undecided, since the lowest states are too close to rank with confidence.", "The gap depends on the order: in r²SCAN+U and on the same k-points, another state, with opposed spins and no net moment, has a gap that is 0.48 eV wider."]}, "run_times": {"this_property": ["r²SCAN+U single point with band energies, 5 runs (14 atoms, 288 k-points, spin-polarised): from 28 s (bands at 84 k-points) to 87 s (bands at 288 k-points) on 16 vCPUs, summing to 4.1 min.", "BoltzTraP2, band interpolation and Boltzmann transport (14 atoms, 3 bands, 592 irreducible k-points): 7 s on 4 vCPUs (AMD EPYC).", "Together these used 66 vCPU-minutes."]}}